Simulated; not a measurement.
{"formula": "BaNi2N4", "space_group": "Cmmm", "property": "electric field gradients and quadrupole couplings", "method": {"name": "r²SCAN", "program": "our DFT code", "known_error": "In our tests on 74 crystals, 83 quadrupole couplings of various elements lay typically 10% from the measured ones, and within 25% four times in five, though small ones can be far off."}, "notes": ["The gradients are for atoms at rest. Vzz is the tensor's principal value of largest size. A coupling is the size of eQVzz/h, for the isotope's tabulated quadrupole moment Q (Stone, IAEA, INDC(NDS)-0833, 2021).", "The gradient at Ni is less sure than the known error says. In our repeats of gradients over 0.3 × 10²¹ V/m² that passed our other checks, our DFT code's and VASP's sizes differed by over a quarter at 17 of 48 sites of Ni and 12 of 44 of Ir, against 4% of all others."], "caution": "Some of these results are doubtful; see the notes after them.", "structure": {"cell": {"a": 4.853, "b": 9.332, "c": 4.602}, "sites": [["Ba", "2a", 0, 0, 0], ["Ni", "4j", 0, 0.3077, 0.5], ["N", "8n", 0, 0.332, 0.1289]], "relaxed_in": "r²SCAN", "starting_structure": "a calculated one from the Alexandria database"}, "values": {"sites": {"Ba": {"Vzz_1e21_V_per_m2": -5.37, "asymmetry": 0.64, "isotope": "137Ba", "quadrupole_coupling_size_MHz": 30.7, "highest_NQR_line_MHz": 16.3}, "Ni": {"Vzz_1e21_V_per_m2": 2.86, "asymmetry": 0.65, "isotope": "61Ni", "quadrupole_coupling_size_MHz": 11.2, "highest_NQR_line_MHz": 5.98}, "N": {"Vzz_1e21_V_per_m2": -1.06, "asymmetry": 0.7, "Vzz_axis": "at 20° to its shortest bond (to N)", "isotope": "14N", "quadrupole_coupling_size_MHz": 0.522, "highest_NQR_line_MHz": 0.483}}}, "ground_state": {"method": "r²SCAN", "program": "our DFT code", "energy_above_hull_meV_per_atom": 25, "magnetic_order": "none"}, "notes_on_the_results": {"notes": ["By Löwdin's projections, N's p orbital along the axis of Vzz holds 1.27 electrons, and the two across it 1.29 each on average. These counts move charge from anions to cations, so they compare only between sites with like neighbours, and to about 0.03 electron. In our tests an imbalance of under 0.2 electron followed the gradient poorly.", "At Ba and Ni, a coarser mesh of k-points may change the gradient by up to a quarter, or by 0.04 × 10²¹ V/m² where it is small."]}, "run_times": {"this_property": ["Our DFT code, r²SCAN single point with electric field gradients, 2 runs (7 atoms): 8 s (1,800 k-points) and 15 s (3,744 k-points) on 16 vCPUs (AMD EPYC).", "Our DFT code, r²SCAN single point (7 atoms, 900 k-points): 24 s on 4 vCPUs (AMD EPYC).", "Together these used 7.7 vCPU-minutes."]}}